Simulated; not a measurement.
{"formula": "RbHgF3", "space_group": "Pm-3m", "property": "Seebeck coefficient against doping and temperature", "of": {"carriers": "holes"}, "method": {"name": "Boltzmann equation at a constant relaxation time, on HSE06's bands with spin–orbit coupling, as our own script fitted them to its levels and r²SCAN's", "program": "The DFT code and BoltzTraP2 26.3.1", "known_error": "In our only tests with gaps over 1 eV in r²SCAN, on three oxides and TiCoSb, whose gaps reach 2.2 eV, it fell short of all 14 measured coefficients, typically by a third."}, "notes": ["BoltzTraP2 interpolated the bands from 174 k-points that symmetry leaves distinct, and misses further points near the edges by about 1 meV.", "Each mass is that of one parabolic band with as many holes and the same conductivity or Seebeck coefficient.", "While one sign of carrier conducts, the coefficient depends on how the relaxation time changes with energy, and not on its length. The second set of values has scattering in proportion to the density of states, which in doped crystals missed measurements by more, nearly always falling short, and sometimes had the wrong sign.", "The highest power factor is sought among the dopings of 10¹⁷ to 10²¹ per cm³ that give the coefficient the carriers' own sign, and leave the Fermi level within 0.5 eV of the gap.", "Doping only moves the Fermi level in the static crystal's bands, which is crude at 10²¹ per cm³. Phonon drag and polarons are left out, and whether the crystal can be so doped or so heated isn't calculated.", "The remaining notes are on the crystal's structure and ground state.", "A real form can lie above another if it is made at high pressure or temperature. DFT can also misrank two forms, as r²SCAN puts rutile above anatase, and hcp Co above bcc.", "The gap of a halide in r²SCAN is typically 25 to 35% too narrow, by our tests.", "With spin–orbit coupling a gap in r²SCAN is usually too narrow, so it needn't be nearer the real one than the gap without."], "caution": "The crystal's structure or ground state is in some doubt; see the notes after the results.", "structure": {"cell": {"a": 4.539}, "sites": [["Rb", "1a", 0, 0, 0], ["Hg", "1b", 0.5, 0.5, 0.5], ["F", "3c", 0, 0.5, 0.5]], "relaxed_in": "r²SCAN", "starting_structure": "a measured one from the Crystallography Open Database"}, "values": {"net_doping_per_cm3": [1e+18, 1e+19, 1e+20, 1e+21], "seebeck_coefficient_microvolt_per_K": {"300 K": [675, 477, 278, 87], "600 K": [732, 533, 335, 138], "900 K": [764, 566, 367, 169]}, "seebeck_coefficient_with_scattering_by_density_of_states_microvolt_per_K": {"300 K": [673, 475, 277, 88], "600 K": [733, 534, 336, 140], "900 K": [766, 568, 369, 171]}, "conductivity_over_relaxation_time_1e18_per_ohm_m_s": {"300 K": [0.034, 0.34, 3.4, 33], "600 K": [0.033, 0.33, 3.3, 32], "900 K": [0.032, 0.32, 3.2, 31]}, "fermi_level_below_the_valence_band_top_eV": {"300 K": [-0.15, -0.09, -0.03, 0.07], "600 K": [-0.34, -0.22, -0.1, 0.06], "900 K": [-0.54, -0.36, -0.18, 0.04]}, "conductivity_mass_in_electron_masses": {"300 K": [0.83, 0.83, 0.83, 0.85], "600 K": [0.85, 0.85, 0.86, 0.87], "900 K": [0.88, 0.88, 0.88, 0.9]}, "seebeck_mass_in_electron_masses": {"300 K": [4.1, 4.1, 4.0, 3.1], "600 K": [3.2, 3.2, 3.1, 2.7], "900 K": [2.7, 2.7, 2.7, 2.4]}, "highest_power_factor_over_relaxation_time_1e10_W_per_m_K2_s": {"300 K": 35, "600 K": 64, "900 K": 90}, "doping_at_that_power_factor_per_cm3": {"300 K": 4e+20, "600 K": 7e+20, "900 K": 9e+20}, "seebeck_coefficient_at_that_power_factor_microvolt_per_K": {"300 K": 170, "600 K": 173, "900 K": 176}, "gap_of_these_bands_eV": 2.21}, "ground_state": {"method": "r²SCAN", "program": "dft", "energy_above_hull_meV_per_atom": 11, "magnetic_order": "none"}, "notes_on_the_results": {"notes": ["The bands are r²SCAN's, corrected by a fit to HSE06's own levels at 42 k-points. Near the edges the fit misses a point that is left out of it by about 1 meV, on average.", "The bands have a gap of 2.21 eV, against a gap of 1.01 eV in r²SCAN with spin–orbit coupling.", "Within 0.3 eV of their top, the valence bands have maxima at R (one valley, shared by 2 bands). Valleys with a barrier of under 15 meV between them count as one.", "The remaining notes are on the crystal's structure and ground state.", "The crystal lies 11 meV per atom above another structure of this formula, one built by analogy with a form of KCdF₃, in space group Pnma."]}, "run_times": {"this_property": ["r²SCAN+SOC single point with band energies, 3 runs (5 atoms, 5×5×5 k-mesh): from 4 s (bands at 2 k-points) to 10 s (bands at 28 k-points) on 4 vCPUs, summing to 20 s.", "r²SCAN+SOC single point with band energies, 2 runs (5 atoms, 5×5×5 k-mesh): 5 s (bands at 96 k-points) and 8 s (bands at 88 k-points) on 16 vCPUs (AMD EPYC).", "Gaussian-process model of a hybrid's correction to the bands, 3 runs: 1 s each on 4 vCPUs (Intel Xeon), summing to 3 s.", "HSE06+SOC single point with band energies, 2 runs (5 atoms, 5×5×5 k-mesh, light settings): 30 s (bands at 14 k-points) and 52 s (bands at 18 k-points) on 16 vCPUs (AMD EPYC).", "BoltzTraP2, band interpolation and Boltzmann transport (5 atoms, 3 bands, 174 irreducible k-points): 4 s on 4 vCPUs (Intel Xeon).", "BoltzTraP2, band interpolation and search for valleys (5 atoms, 3 bands, 174 irreducible k-points): 2 s on 4 vCPUs (Intel Xeon).", "Together these used 27 vCPU-minutes."]}}